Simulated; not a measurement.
{"material": "amorphous SiO₂/largely crystalline HfO₂ with an oxide layer of Y, at 3.6×10¹⁴ cations/cm²", "family": "thinner and thicker dipole layers between amorphous silica and largely crystalline hafnia", "design": {"dopant": "Y", "codopant": null, "share": 50, "cations": 4}, "added_cations_1e14_per_cm2": {"Y": 3.63}, "method": "Learned potentials made this structure. NEP89 quenched the two films, and PET-MAD relaxed them, and then, with every mass set to 25 u, melted the middle of the stack at 5000 K, held it at 3200 K for 4.5 ps, cooled it to 1400 K in 9 ps and then to 100 K, and relaxed it. r²SCAN at 500 eV (PAW, Γ point, dipole correction) then relaxed it for up to 12 steps, towards 0.12 eV/Å. Atoms tagged 0 stayed where the potentials put them, and those tagged 2 moved as one body. The undoped stacks' and crystalline oxides' values were calculated beforehand in the DFT code, with the same PAW files. A threshold shift is the vacuum step of a blank, which is the same stack with a layer of HfO₂, less this stack's. The blank's layer has as many cations as this one. What HSE06 adds to the blank is taken from a blank with eight. No cell was tested for whether bonds still join the silica to the hafnia.", "check_against_measurements": "At this dose the method failed its check. With La, Al and Y, mean shifts from the blank were 0.165 V off, where predicting no shift gives 0.166, though the three came out in the measured order. From the stack with no layer, which wasn't the check's zero, they were 0.05 V off. The measured values were interpolated or scaled from other doses, and the other elements and quantities are unchecked at this one. Measured with Y alone, in other stacks: −0.14 V for 0.1 nm of its oxide, and −0.22 V for 0.7 nm (Zheng et al., IEEE Transactions on Electron Devices, 2022).", "limits": "There is no silicon channel, gate metal or fixed charge, and the layer was put at the interface by hand. The potentials have no explicit long-range electrostatics. PET-MAD's energies favour large dipoles more than r²SCAN's do, so it probably exaggerates differences between layers. The slab's free faces can set its gap. The melt's height is fixed by an assumed volume for each oxide, which the added thickness mostly repeats.", "note": "This is one small glass. Its step scatters from glass to glass by 0.6 to 1.2 V, depending on the layer, so only the mean of many is a prediction. A state's shares are as the DFT code divides it among the atoms, and another division would give other shares.", "zero_of_the_shifts": "The blank only adds HfO₂ to HfO₂, which should shift nothing, yet its vacuum step lies 0.21 ± 0.05 V from that of the stack with no layer, for an unknown cause. So the zero of these shifts is unsure by about that much, and those from the blank were mostly more negative than the measured ones. This layer's mean shift is negative from the blank and positive from the stack with no layer, so the calculation doesn't show which way it moves a threshold.", "threshold_shift_of_all_cells_V": {"mean": -0.165, "standard_error": 0.071, "cells": 128, "mean_from_the_stack_with_no_layer": 0.048}, "r2SCAN": {"vacuum_step_hafnia_less_silica_eV": -1.127, "slab_gap_eV": 3.832, "highest_filled_state_shares": {"O": 0.95, "Si": 0.02, "Hf": 0.01, "Y": 0.03}, "lowest_empty_state_shares": {"O": 0.41, "Si": 0.0, "Hf": 0.57, "Y": 0.02}, "threshold_shift_V": -0.27, "largest_force_left_eV_per_angstrom": 0.103, "dopants": {"Y": {"effective_coordination_number": 5.55, "oxygen_bond_angstrom": 2.296, "share_of_its_oxygens_on_Si": 0.5, "share_of_its_oxygens_on_Hf": 0.61}}, "Si_O_Si_bridges": 42, "oxygens_on_one_Si": 12, "O_O_bonds": 0}, "structure_from_the_learned_potentials": {"cell_angstrom": [10.5, 10.5, 28.0], "elements": "O Si Si Si O O O Si O O O Si Si O Si O Si Si Si O Si O O Si O O O Si Si O O O O O Si O O Si O O Si O O O O Si O O Si O O O O Si O Si O O O Si Si O O Si O O O O O O O O O O O O O O O Hf O O O Hf O O O Hf O O Hf O Hf O O O O Hf O O O Hf O O Hf O O Hf Hf Hf O O O Hf O Hf O O O O O Hf Hf Hf Hf O O O Hf Hf O O Hf O O O Hf Hf Hf O Hf O O O O Y Y O O O O O Y Y", "tags": "0011110000011011100100011010011000111010011111001101010011111000110111101221211111121212122121112112222112212112212122121212211112221222112122211111111111", "positions_angstrom": [[3.377, 3.662, 5.923], [4.443, 4.417, 6.907], [7.218, 6.657, 9.031], [3.027, 9.844, 15.428], [6.625, 5.898, 10.287], [1.489, 2.67, 14.57], [4.053, 10.207, 8.372], [3.452, 9.07, 7.369], [10.32, 10.194, 5.737], [0.429, 7.787, 7.02], [9.6, 4.135, 7.235], [3.333, 9.024, 12.455], [4.426, 0.19, 9.885], [0.727, 4.237, 5.28], [7.068, 5.301, 14.19], [3.74, 9.883, 11.12], [0.338, 9.213, 12.652], [1.226, 7.245, 8.369], [0.24, 4.218, 8.353], [4.269, 2.101, 14.01], [5.361, 7.169, 6.852], [0.87, 9.965, 8.192], [9.397, 2.346, 5.246], [9.579, 8.542, 10.063], [0.715, 1.317, 10.105], [4.699, 8.564, 6.465], [8.466, 1.725, 10.299], [9.644, 3.925, 5.648], [10.428, 0.563, 8.867], [1.763, 8.579, 12.261], [9.312, 10.02, 9.45], [4.219, 6.012, 6.784], [7.773, 5.666, 7.879], [6.551, 6.678, 5.86], [0.878, 1.654, 11.704], [3.914, 1.752, 9.931], [10.055, 3.848, 9.761], [0.819, 9.331, 6.692], [8.286, 6.467, 14.279], [2.749, 7.837, 8.207], [1.814, 3.294, 6.126], [8.365, 7.629, 9.565], [0.516, 0.339, 12.576], [1.497, 10.247, 15.708], [6.248, 5.329, 12.803], [2.887, 2.83, 13.642], [6.019, 4.172, 6.515], [0.948, 5.666, 8.465], [6.856, 1.446, 10.601], [6.059, 0.123, 10.052], [9.992, 1.498, 7.614], [9.656, 8.692, 11.677], [1.41, 1.772, 5.716], [4.749, 3.119, 9.673], [2.364, 9.515, 6.241], [7.235, 5.285, 6.37], [3.148, 4.42, 13.999], [2.255, 2.361, 12.154], [0.491, 7.849, 9.677], [9.098, 3.116, 10.836], [6.412, 4.734, 11.336], [4.112, 3.984, 8.432], [5.928, 7.349, 8.379], [10.37, 1.303, 6.032], [6.292, 2.609, 9.529], [10.128, 2.734, 12.092], [1.483, 3.366, 7.724], [6.624, 1.555, 12.186], [4.175, 7.713, 12.762], [7.904, 4.018, 11.411], [4.962, 4.052, 11.004], [8.346, 4.826, 5.253], [10.201, 10.227, 17.839], [3.367, 5.37, 20.936], [10.366, 0.119, 20.933], [3.913, 0.426, 16.325], [6.866, 7.898, 20.746], [2.211, 6.359, 18.985], [6.592, 1.449, 16.86], [3.629, 7.597, 17.997], [4.87, 6.394, 19.166], [1.629, 1.118, 19.074], [0.021, 7.086, 17.302], [10.367, 3.896, 22.322], [6.306, 9.586, 15.491], [8.615, 2.603, 22.694], [8.087, 4.157, 18.299], [1.616, 1.233, 21.216], [5.776, 7.634, 17.311], [5.116, 7.855, 22.702], [3.367, 3.895, 22.319], [3.5, 5.653, 16.936], [5.118, 1.232, 21.216], [8.939, 8.621, 16.158], [1.481, 6.396, 14.856], [7.935, 6.253, 16.844], [3.365, 2.644, 20.733], [7.036, 7.713, 15.71], [5.2, 1.286, 19.024], [1.62, 5.043, 22.753], [3.366, 0.117, 20.93], [8.616, 6.488, 21.233], [1.616, 2.602, 22.687], [5.559, 4.171, 18.488], [10.017, 10.408, 15.73], [8.617, 10.299, 22.75], [10.367, 5.372, 20.941], [6.75, 5.918, 18.432], [10.366, 9.152, 22.329], [5.926, 10.047, 17.424], [8.727, 0.951, 14.566], [5.116, 2.601, 22.688], [10.359, 2.648, 20.735], [10.388, 1.902, 18.433], [5.117, 5.042, 22.752], [9.317, 8.542, 18.296], [10.358, 7.899, 20.747], [8.614, 7.856, 22.708], [0.572, 3.859, 18.186], [6.865, 2.646, 20.734], [3.103, 3.032, 17.621], [8.616, 1.236, 21.219], [6.854, 2.541, 18.525], [5.119, 6.484, 21.23], [6.868, 3.895, 22.321], [7.522, 3.783, 14.544], [4.113, 9.511, 18.382], [7.539, 9.342, 18.3], [3.386, 1.119, 18.166], [3.367, 9.151, 22.325], [6.868, 5.371, 20.938], [1.618, 10.298, 22.747], [10.177, 6.951, 15.253], [5.115, 10.298, 22.748], [1.614, 7.856, 22.7], [8.618, 5.044, 22.754], [9.718, 5.248, 17.84], [3.535, 4.691, 18.731], [6.867, 9.15, 22.328], [8.545, 1.534, 19.099], [1.617, 6.485, 21.23], [6.867, 0.118, 20.933], [3.364, 7.896, 20.745], [8.617, 6.61, 19.157], [10.095, 4.851, 15.84], [1.85, 4.322, 15.978], [9.63, 2.904, 14.533], [3.382, 9.931, 13.841], [5.914, 6.119, 15.059], [10.171, 1.912, 16.472], [3.342, 8.315, 15.999], [10.373, 8.795, 14.153], [3.72, 6.47, 14.416], [6.326, 1.471, 14.341]]}, "structure_after_r2SCAN": {"cell_angstrom": [10.5, 10.5, 28.0], "elements": "O Si Si Si O O O Si O O O Si Si O Si O Si Si Si O Si O O Si O O O Si Si O O O O O Si O O Si O O Si O O O O Si O O Si O O O O Si O Si O O O Si Si O O Si O O O O O O O O O O O O O O O Hf O O O Hf O O O Hf O O Hf O Hf O O O O Hf O O O Hf O O Hf O O Hf Hf Hf O O O Hf O Hf O O O O O Hf Hf Hf Hf O O O Hf Hf O O Hf O O O Hf Hf Hf O Hf O O O O Y Y O O O O O Y Y", "tags": "0011110000011011100100011010011000111010011111001101010011111000110111101221211111121212122121112112222112212112212122121212211112221222112122211111111111", "positions_angstrom": [[3.377, 3.662, 5.923], [4.443, 4.417, 6.907], [7.21, 6.652, 9.022], [2.76, 10.073, 15.316], [6.589, 5.867, 10.239], [1.251, 2.836, 14.443], [4.053, 10.207, 8.372], [3.452, 9.07, 7.369], [10.32, 10.194, 5.737], [0.429, 7.787, 7.02], [9.6, 4.135, 7.235], [3.237, 9.116, 12.452], [4.392, 0.19, 9.882], [0.727, 4.237, 5.28], [6.821, 5.421, 14.141], [3.661, 9.888, 11.082], [0.262, 9.281, 12.617], [1.226, 7.245, 8.369], [0.24, 4.218, 8.353], [4.059, 2.263, 13.961], [5.361, 7.169, 6.852], [0.87, 9.965, 8.192], [9.397, 2.346, 5.246], [9.56, 8.546, 10.042], [0.679, 1.355, 10.085], [4.699, 8.564, 6.465], [8.399, 1.737, 10.274], [9.644, 3.925, 5.648], [10.428, 0.563, 8.867], [1.682, 8.615, 12.256], [9.302, 10.026, 9.432], [4.219, 6.012, 6.784], [7.773, 5.666, 7.879], [6.551, 6.678, 5.86], [0.794, 1.722, 11.676], [3.871, 1.743, 9.926], [10.002, 3.872, 9.745], [0.819, 9.331, 6.692], [8.006, 6.614, 14.16], [2.749, 7.837, 8.207], [1.814, 3.294, 6.126], [8.346, 7.627, 9.562], [0.444, 0.4, 12.536], [1.258, 10.559, 15.602], [6.088, 5.406, 12.722], [2.691, 2.996, 13.579], [6.019, 4.172, 6.515], [0.948, 5.666, 8.465], [6.792, 1.463, 10.566], [6.02, 0.113, 10.059], [9.992, 1.498, 7.614], [9.599, 8.714, 11.652], [1.41, 1.772, 5.716], [4.711, 3.099, 9.654], [2.364, 9.515, 6.241], [7.235, 5.285, 6.37], [2.929, 4.575, 13.938], [2.146, 2.488, 12.078], [0.472, 7.85, 9.671], [9.014, 3.138, 10.791], [6.336, 4.738, 11.308], [4.112, 3.984, 8.432], [5.928, 7.349, 8.379], [10.37, 1.303, 6.032], [6.244, 2.592, 9.459], [10.025, 2.766, 12.051], [1.483, 3.366, 7.724], [6.494, 1.643, 12.126], [4.125, 7.873, 12.876], [7.834, 4.03, 11.419], [4.91, 4.024, 10.977], [8.346, 4.826, 5.253], [9.875, 10.396, 17.688], [3.026, 5.626, 20.766], [10.025, 0.375, 20.763], [3.678, 0.63, 16.204], [6.525, 8.153, 20.576], [1.851, 6.584, 18.841], [6.312, 1.634, 16.708], [3.259, 7.828, 17.888], [4.542, 6.637, 19.0], [1.304, 1.321, 18.915], [-0.299, 7.263, 17.168], [10.026, 4.152, 22.152], [6.011, 9.803, 15.317], [8.274, 2.858, 22.523], [7.72, 4.403, 18.11], [1.276, 1.488, 21.046], [5.42, 7.863, 17.093], [4.775, 8.11, 22.531], [3.026, 4.15, 22.149], [3.168, 5.869, 16.806], [4.777, 1.487, 21.046], [8.618, 8.821, 15.968], [1.168, 6.483, 14.757], [7.649, 6.551, 16.72], [3.024, 2.899, 20.562], [6.715, 7.909, 15.52], [4.873, 1.521, 18.86], [1.279, 5.298, 22.583], [3.026, 0.372, 20.76], [8.276, 6.744, 21.063], [1.275, 2.858, 22.516], [5.214, 4.396, 18.319], [9.762, 10.57, 15.583], [8.276, 10.554, 22.58], [10.026, 5.628, 20.77], [6.417, 6.142, 18.253], [10.025, 9.407, 22.158], [5.592, 10.233, 17.26], [8.493, 1.08, 14.411], [4.776, 2.857, 22.518], [10.018, 2.903, 20.565], [10.054, 2.055, 18.27], [4.776, 5.297, 22.581], [8.955, 8.706, 18.088], [10.017, 8.154, 20.577], [8.273, 8.111, 22.538], [0.234, 4.018, 18.051], [6.524, 2.901, 20.563], [2.789, 3.241, 17.497], [8.275, 1.491, 21.048], [6.516, 2.765, 18.346], [4.778, 6.739, 21.059], [6.527, 4.15, 22.151], [7.28, 3.921, 14.527], [3.783, 9.728, 18.256], [7.199, 9.532, 18.132], [3.061, 1.316, 18.022], [3.026, 9.406, 22.155], [6.528, 5.626, 20.768], [1.277, 10.553, 22.577], [9.88, 7.086, 15.147], [4.775, 10.553, 22.578], [1.273, 8.111, 22.53], [8.278, 5.299, 22.584], [9.406, 5.428, 17.733], [3.22, 4.903, 18.591], [6.526, 9.405, 22.157], [8.198, 1.768, 18.93], [1.276, 6.74, 21.06], [6.527, 0.373, 20.763], [3.023, 8.151, 20.574], [8.278, 6.822, 19.009], [9.764, 5.008, 15.747], [1.516, 4.447, 15.883], [9.348, 3.052, 14.394], [3.177, 10.138, 13.749], [5.65, 6.209, 14.993], [9.888, 2.092, 16.314], [2.974, 8.538, 15.899], [10.247, 8.927, 14.114], [3.418, 6.606, 14.449], [6.075, 1.558, 14.271]]}, "run_times": ["melt and quench of 2 cells with the learned potential PET-MAD, 64 runs (154 atoms): 2,004 to 4,438 s each on 4 vCPUs (AMD EPYC, Intel Xeon).", "r²SCAN relaxation, 128 runs (154 atoms): 98 to 738 s each on 16 vCPUs (AMD EPYC, Intel Xeon).", "HSE06 single point, 4 runs (154 atoms): 364 to 607 s each on 16 vCPUs (AMD EPYC)."]}